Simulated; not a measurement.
{"formula": "Ba3As2P", "space_group": "P-62m", "property": "large polarons", "method": {"name": "r²SCAN+rVV10, by Fröhlich's model and Feynman's solution of it, from the band masses, the Born charges and the vibrations at Γ, with the response to a field in r²SCAN", "program": "dft", "known_error": "In our tests on six simple semiconductors and halides, the electrons' coupling lay within 20% of the value that follows from measurements in five (listed by Devreese, arXiv:cond-mat/0004497) and was half of it in CuCl (whose measured phonon we took from memory), and holes, edges of d or f bands and compounds of Pb, Bi or Po weren't tested."}, "notes": ["Spin–orbit coupling is left out. Where an edge is made of the levels of As, other than s levels, it can change that carrier's mass severalfold, and the other values change with the mass.", "Masses are in electron masses, at the polar phonons' energy from each band edge, and α is the Fröhlich coupling. The model leaves out short-range forces, which can trap a carrier whatever its α."], "caution": "Some of these results are doubtful; see the notes after them.", "values": {"electron_frohlich_coupling": 0.917, "electron_polaron_binding_meV": 20, "electron_polaron_mass_m_e": 0.35, "hole_frohlich_coupling": 1.43, "hole_polaron_binding_meV": 31, "hole_polaron_mass_m_e": 1.2, "mean_longitudinal_polar_phonon_meV": 21}, "structure": {"cell": {"a": 8.61, "c": 6.492}, "sites": [["Ba", "3f", 0.2983, 0, 0], ["Ba", "3g", 0.6453, 0, 0.5], ["As", "4h", "1/3", "2/3", 0.1951], ["P", "2e", 0, 0, 0.3267]], "relaxed_in": "r²SCAN+rVV10", "starting_structure": "a calculated one from the Open Quantum Materials Database"}, "ground_state": {"method": "r²SCAN+rVV10", "program": "dft", "energy_above_hull_meV_per_atom": 9, "magnetic_order": "none"}, "notes_on_the_results": {"notes": ["ε∞ is 7.31 and ε₀ is 13.0, and 1/ε∞ − 1/ε₀, as a mean over directions, is 0.0595. The longitudinal polar modes that screen most lie between 14 and 26 meV.", "Electrons, at A: the conductivity mass is 0.28, and α uses ⟨√m⟩² = 0.37. Summed over the polar modes, α is 0.92, and with a mean phonon of 22 meV the length √(ħ/2mω) is 21.9 Å. The polaron is bound by 20.1 meV, and its mass is 0.35. With the band's anisotropy, the coupling is taken to add to the polaron's mass as α = 1.23 would in a round band. By direction and band, the masses run from about 0.12 to 0.82 or more, so one mass stands for them only roughly.", "Holes, at Γ: the conductivity mass is 0.86, and α uses ⟨√m⟩² = 0.89, over 2 bands. Summed over the polar modes, α is 1.43, and with a mean phonon of 21 meV the length √(ħ/2mω) is 14.2 Å. The polaron is bound by 31.2 meV, and its mass is 1.2. With the band's anisotropy, the coupling is taken to add to the polaron's mass as α = 1.66 would in a round band. By direction and band, the masses run from about 0.47 to 2.2 or more, so one mass stands for them only roughly. Another valley at A, 0.11 eV further from the gap, is left out.", "With so narrow a calculated gap, ε∞ and a light band's mass can be far off, and the polarons' values with them.", "The remaining notes are on the crystal's structure and ground state.", "At its size, the gap in r²SCAN+rVV10 is typically 20 to 40% too narrow, by our tests, and can be under half the real one."]}, "run_times": {"this_property": ["r²SCAN+rVV10 finite-difference Γ-point phonons with their ground state (12 atoms, 150 k-points): 1.9 min on 16 vCPUs (AMD EPYC).", "r²SCAN DFPT permittivity and Born charges with their ground state (12 atoms, 150 k-points, 288-point k-mesh for the density and further k-points of its own for the field's response): 86 s on 16 vCPUs (AMD EPYC).", "r²SCAN+rVV10 single point with band energies, 4 runs (12 atoms, 80 k-points): from 9 s (bands at 22 k-points) to 12 s (bands at 42 k-points) on 16 vCPUs (AMD EPYC), summing to 42 s.", "r²SCAN+rVV10 single point with band energies (12 atoms, 80 k-points, bands at 5 k-points): 15 s on 4 vCPUs (AMD EPYC).", "Together these used 65 vCPU-minutes."]}}